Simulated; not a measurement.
{"film": "amorphous In–Ga–Zn oxide (In:Ga:Zn = 1:1:4)", "defect": "one added H", "method": "Plane-wave PAW DFT in VASP 6.6.1, with the potentials In_d, Ga_d_GW, Zn, O and H, at 450 eV, in a periodic amorphous cell of about 72 metal atoms, made self-consistent at the one k-point (¼, ¼, ¼). Each run begins with a rough one in PBEsol, which in a charged cell gives a BRMIX warning, as it starts from neutral atoms. Every run is a single point at a structure that r²SCAN relaxed in our DFT code, in a cell that a learned potential had quenched. A defect's structure is a minimum from a search about one site. It needn't be the lowest there, nor its charge the stable one. The cell has one defect for about 100 O, and a uniform background cancels any charge. Its O are matched to the perfect film's by the least movement, which also names any vacant site, and a distance from the defect is from the nearest of that site and its H. r²SCAN and LAK are meta-GGAs, and HSE06 is a screened hybrid. A shift is a core electron's binding energy, as XPS sees it, less its element's mean in the perfect cell. An initial-state shift has no hole, and is that of the depth of r²SCAN's 1s level, for the metals too. A shift with the hole comes from the cost in total energy of taking an electron from one atom's O 1s, In 3d, Ga 2p or Zn 2p shell and out of the cell, while the valence electrons relax, without spin, and the atoms and the other core electrons are held. That cost less the 1s level's depth is set against its mean over eight O, or two atoms of that metal, drawn at random from the perfect cell, and the difference is added to the initial-state shift. A defect's cell is aligned with the perfect one on the levels of the half of the atoms that lie furthest from the defect. The atoms described are any hydroxyl's O, the nearest metal to any H on metal and, where electrons are trapped, the nearby metal or pair of metals whose spheres gain most s electrons in r²SCAN. Beside an H, those must also match the metals that hold the electrons in our DFT code. If that leaves no O or no metal, the most changed one is added, which is that within 4 Å whose 1s level the defect moves most, up or down. In, Ga and Zn count as bonded to O within 2.65, 2.35 and 2.5 Å, and to H within 2.45, 2.2 and 2.25, and H to O within 1.3.", "film's_making": "The film is modelled by 6 cubic, periodic and stoichiometric cells of 156 atoms, with no surface and no hydrogen of their own. A learned potential cooled each from a melt, at 10 K/ps from 1,900 to 700 K, at no pressure. 2 more of this film's cells were dropped for beginning to crystallise. r²SCAN relaxed the cells to zero pressure, though a cube keeps a shear stress of about 1 GPa, and aged them: it put a vacancy (neutral, and +2) or a proton at each O, or a hydride beside each metal atom, relaxed, undid that and relaxed again, and kept any form that was over 0.04 eV lower with no O–O or metal–metal bond. A wider search can still find lower ones. A sputtered or ALD film isn't made so, and its structure may differ.", "known_errors": "An initial-state shift can have the wrong sign beside a defect: in our first 450 or so defects, r²SCAN's hole added 0.4 to 1.0 eV at a hydroxyl, and took 0.3 to 1.0 eV from a metal with trapped electrons, 0.2 ± 0.1 from a hydride's metal and 0.1 ± 0.2 from an O beside a vacancy. Beside a charged defect that was alone, with no free carriers, the shifts would be roughly 0.2 eV higher for each positive charge and lower for each negative one, which can be 100% of them, and that isn't added. The few drawn atoms leave the zero of the shifts with a hole unsure by about 0.04 eV, or 8% of a shift of 0.5 eV. In five defects' cells, a cutoff of 600 eV or four k-points moved r²SCAN's shifts by at most 0.01 eV, or 2% of their mean size. Between gases, such shifts were within about 5% of those of PySCF with all electrons, though each metal had only two or three gases. No larger cell was tried, and no second code has repeated a film.", "lab_check": "Against hydroxyls' measured O 1s shifts in eight crystalline hydroxides and oxyhydroxides, r²SCAN's were 14% (0.16 eV) off on average, mostly too small, which passes our bar of 25%. LAK's and HSE06's were 12% off. In amorphous InGaZnO₄, ZnGa₂O₄ and ZnAl₂O₄, seven separations of O 1s from a metal's line, less the same in that metal's own oxide, were 92% (0.23 eV) off in r²SCAN, which misses that bar, though the sources themselves scatter by 0.1 to 0.3 eV. The shifts of metal–metal bonds in GaSe and InSe had the right sign and were 33% too small, but are too few for a test. No shift at a vacancy or a hydride was checked.", "series": "XPS shifts: added H atoms in amorphous In–Ga–Zn oxide (In:Ga:Zn = 1:1:4)", "cell": {"name": "cell 3, site 113", "atoms_with_no_defect": "In12 Ga12 Zn48 O84", "side_Å": 12.46, "film's_density_g/cm³": 5.7}, "charge": "−1", "hydrogen_is": "H on metal", "atoms_within_4_Å_of_the_defect_or_described_below,_by_their_numbers_in_this_cell,_xyz_in_Å": "H 156: 0.00 0.00 0.00; Ga 13: -0.75 0.64 1.22; Zn 41: 2.10 0.73 1.36; O 82: 2.36 -0.97 0.55; O 133: -1.40 -1.98 -0.98; O 108: -1.15 2.40 0.55; O 113: 0.44 0.96 2.58; O 125: -2.39 -0.17 1.54; Zn 57: -1.88 -2.01 0.89; Zn 61: -1.80 2.00 -1.25; Zn 25: 2.57 -0.69 -1.45; Zn 54: 1.29 -2.37 1.39; O 129: -1.67 0.66 -2.60; O 87: -0.38 -2.18 2.34; O 117: 1.31 -1.95 -2.34; Ga 18: 0.06 -2.99 -1.50; Ga 17: -2.10 -1.15 -2.49; O 72: 2.02 2.69 0.91; O 134: 0.73 3.15 -1.51; O 112: 0.81 -3.78 0.00; O 151: 2.98 1.19 -2.16; Zn 42: 2.63 2.74 -1.01; In 7: 0.37 3.90 0.38; O 118: -3.61 1.65 -0.34", "about_this_form": ["This form came from a search for H on metal, which usually isn't the lowest at this charge: in r²SCAN a hydroxyl beside a metal–metal bond is often lower."], "atoms": [{"line": "O 1s of atom 113", "is": "the most changed O within 4 Å", "neighbours_(and_how_many_O_each_metal_has)": "Ga at 1.83 Å (3 O), Zn at 1.99 Å (5 O), Zn at 2.07 Å (4 O), Zn at 2.14 Å (5 O)", "from_the_defect_Å": 2.78, "in_the_perfect_film": "Ga at 1.78 Å (4 O), Zn at 1.96 Å (4 O), Zn at 2.04 Å (4 O), Zn at 2.38 Å (5 O)", "moved_from_there_Å": 0.41, "initial-state_shift_in_r²SCAN_eV": -0.27, "of_which_the_change_from_the_perfect_film_eV": -0.31, "shift_with_the_hole_eV": {"r²SCAN": -0.31, "LAK": -0.33, "HSE06": -0.33}}, {"line": "Ga 2p of atom 13", "is": "the nearest metal to an H on metal", "neighbours": "O at 1.83, 1.86 and 1.92 Å; H at 1.56 Å; nearest metal Zn at 2.85 Å", "from_the_defect_Å": 1.56, "in_the_perfect_film": "O at 1.78, 1.82, 1.89 and 1.92 Å; nearest metal In at 2.88 Å", "moved_from_there_Å": 0.88, "initial-state_shift_in_r²SCAN_eV": 0.12, "of_which_the_change_from_the_perfect_film_eV": -0.16, "shift_with_the_hole_eV": {"r²SCAN": -0.07, "LAK": -0.08, "HSE06": -0.1}}], "other_atoms_within_4_Å": {"columns": "the atom (and its neighbours), its distance from the defect in Å, its initial-state shift in r²SCAN, and the change in that from the perfect film, in eV", "rows": ["Zn 41 (4 O) 2.61 0.01 0.06", "O 82 (Zn4) 2.61 -0.18 -0.02", "O 133 (Ga2Zn) 2.61 0.14 -0.09", "O 108 (In2GaZn) 2.72 0.42 -0.19", "O 125 (GaZn3) 2.85 0.11 -0.09", "Zn 57 (4 O) 2.89 0.35 0.20", "Zn 61 (4 O) 2.97 0.40 -0.08", "Zn 25 (4 O) 3.03 -0.06 0.09", "Zn 54 (4 O) 3.03 -0.05 0.09", "O 129 (Ga2Zn) 3.16 0.43 -0.10", "O 87 (Zn4) 3.22 0.14 0.11", "O 117 (InGaZn) 3.32 -0.16 0.05", "Ga 18 (4 O) 3.34 -0.01 0.04", "Ga 17 (4 O) 3.45 0.10 0.02", "O 72 (InZn3) 3.48 -0.24 -0.01", "O 134 (InZn2) 3.57 -0.54 0.08", "O 112 (GaZn3) 3.86 0.31 0.04", "O 151 (Zn4) 3.87 0.10 0.00", "Zn 42 (4 O) 3.93 -0.30 -0.03", "In 7 (5 O) 3.93 0.05 0.06", "O 118 (In2Zn2) 3.98 -0.39 -0.17"]}, "initial-state_shifts_in_r²SCAN_of_the_cell's_84_O": {"mean_change_from_the_perfect_film_of_the_13_within_4_Å_eV": -0.05, "greatest_eV": {"here": 0.82, "at_the_same_sites_in_the_perfect_film": 0.78}, "number_over_+0.8_eV": {"here": 1, "at_the_same_sites_in_the_perfect_film": 0}}, "rough_addition_to_the_shifts_beside_the_defect_if_it_were_alone,_with_no_background_or_free_carriers,_as_a_point_charge_in_the_film's_calculated_static_permittivity_eV": -0.22, "mean_seconds_for_one_hole_on_16_vCPUs,_with_the_last_two_starting_from_r²SCAN's_orbitals": {"the start in PBEsol": 205, "r²SCAN": 346, "LAK": 377, "HSE06": 2537}, "run_times": ["r²SCAN ground state, with core levels and field gradients, in VASP, 2 runs (156 to 157 atoms): 456 to 600 s each on 16 vCPUs (AMD EPYC).", "single points with a core hole in r²SCAN, then LAK, then HSE06, in VASP, 2 runs (157 atoms): 3,174 to 3,757 s each on 16 vCPUs (AMD EPYC, Intel Xeon).", "LAK ground state, with core levels and field gradients, in VASP (157 atoms): 669 s on 16 vCPUs (AMD EPYC).", "HSE06 ground state, with core levels and field gradients, in VASP (157 atoms): 3,588 s on 16 vCPUs (AMD EPYC)."]}